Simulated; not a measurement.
{"formula": "NbPdSi", "space_group": "Pnma", "property": "relaxed structure and formation energy", "method": {"name": "r²SCAN", "program": "dft", "known_error": "On alloys and other crystals with few anions or none in our tests, it missed measured formation enthalpies by 0.05 eV per atom and volumes by 1.5% on average."}, "notes": ["A learned potential took the relaxation's first steps, and DFT finished it. No distortion of lower symmetry was looked for, except any that an order of spins or orbitals brings, so the crystal may be unstable against one.", "The hull is built from a list of measured and predicted phases of these elements, in the same method. Most of those were relaxed by a learned potential and then loosely by DFT, which in a few left the potential's cell as it was.", "In our tests the cohesive energies of 22 transition metals missed by 0.4 eV per atom on average, and a compound carries its elements' errors in proportion.", "The states at the Fermi level are averaged over about 0.1 eV.", "Our list of phases has no other structure of this formula, so none was compared."], "values": {"formation_energy_eV_per_atom": -0.715, "energy_above_hull_meV_per_atom": 0, "cohesive_energy_eV_per_atom": 5.78, "band_gap_eV": 0.0, "states_at_fermi_level_per_eV_per_atom": 0.55, "unenhanced_sommerfeld_coefficient_mJ_per_K2_per_mol_of_atoms": 1.3, "density_g_per_cm3": 8.36, "volume_Å3_per_atom": 15.06, "magnetic_order": "none", "dimensions_of_bonding": 3, "is_polar": false, "nearest_neighbours_Å": {"Pd–Si": 2.42, "Nb–Si": 2.69}, "neighbours": {"Nb": "5 Si (3 at 2.69 and 2 at 2.76 Å), 6 Pd at 2.91 to 3.07 Å and 4 Nb (2 at 3.10 and 2 at 3.48 Å)", "Pd": "4 Si (3 at 2.42 and 1 at 2.50 Å), 2 Pd at 2.84 Å and 6 Nb at 2.91 to 3.07 Å [distorted cuboctahedron]", "Si": "4 Pd (3 at 2.42 and 1 at 2.50 Å) and 5 Nb (3 at 2.69 and 2 at 2.76 Å)"}, "shortest_distances_of_other_pairs_Å": {"Si–Si": 3.69}, "lowest_mixture_of_other_formulas": [{"formula": "Nb5Si3", "space_group": "I4/mcm", "share_of_atoms": 0.508, "formation_energy_eV_per_atom": -0.738, "structure_is_from": "the Materials Project"}, {"formula": "Pd2Si", "space_group": "P-62m", "share_of_atoms": 0.429, "formation_energy_eV_per_atom": -0.683, "structure_is_from": "the Materials Project"}, {"formula": "NbPd3", "space_group": "Pmmn", "share_of_atoms": 0.064, "formation_energy_eV_per_atom": -0.442, "structure_is_from": "the Materials Project"}], "energy_above_that_mixture_meV_per_atom": -19}, "structure": {"cell": {"a": 6.462, "b": 3.754, "c": 7.449}, "sites": [["Nb", "4c", 0.0275, 0.25, 0.1637], ["Pd", "4c", 0.1479, 0.25, 0.5625], ["Si", "4c", 0.2692, 0.25, 0.8697]], "relaxed_in": "r²SCAN", "before_relaxation": {"source": "a calculated one from the Materials Project", "space_group": "Pnma", "cell": {"a": 6.484, "b": 3.757, "c": 7.465}, "sites": [["Nb", "4c", 0.0271, 0.25, 0.1634], ["Pd", "4c", 0.148, 0.25, 0.5628], ["Si", "4c", 0.27, 0.25, 0.8697]]}}, "notes_on_the_results": {"notes": ["The formation energy is relative to bcc Nb, fcc Pd (ferromagnetic in r²SCAN, unlike the real metal; the moments lower it by about 10 meV per atom) and diamond Si.", "The relaxed crystal is itself among the listed phases, one from the Materials Project, and the Materials Project or the COD lists a sample in its space group.", "No lower state came from starting with parallel or opposed spins."]}, "run_times": {"relaxation_and_ground_state": ["The learned potential PET-MAD, first guess at the structure, which DFT may not use (12 atoms): 18 s on 4 vCPUs (AMD EPYC).", "r²SCAN single point, 10 runs (12 atoms): from 5 s (192 k-points, light settings) to 97 s (168 k-points, spin-polarised, light settings) on 4 vCPUs, summing to 7.6 min.", "r²SCAN single point, 2 runs (24 atoms, 96 k-points, spin-polarised, light settings): 23 to 25 s each on 16 vCPUs (AMD EPYC).", "r²SCAN relaxation (12 atoms, 224 k-points, 8 steps): 1.7 min on 4 vCPUs (Intel Xeon 6975P-C).", "r²SCAN single point with band energies (12 atoms, 270 k-points, bands at 230 k-points): 40 s on 4 vCPUs (AMD EPYC).", "Together these used 54 vCPU-minutes."]}}